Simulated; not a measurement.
{"formula": "Ba2CoRuO6", "space_group": "C2/m", "property": "effective masses", "method": {"name": "r²SCAN+U without spin–orbit coupling or phonons, as the bare bands' conductivity masses, averaged over each edge's carriers at 300 K", "program": "The DFT code and BoltzTraP2 26.3.1"}, "notes": ["A carrier's mass is the harmonic mean over directions.", "The distance to the next band is the least at one k-point, among the states within 0.1 eV of the edge.", "The moments are held in their order, which a real crystal may have lost at 300 K. Another order, even of nearly the same energy, can halve or double a heavy mass.", "Values are capped at 50 mₑ. A heavier mass is only rough, and the interpolation's noise can make it far too light.", "These masses can depend strongly on the U, and with the same U two codes differed by a quarter in one of our tests. Real carriers in such a crystal may hop as small polarons, which are left out.", "The remaining notes are on the crystal's structure and ground state.", "r²SCAN+U can choose the wrong magnetic order, or give one to a crystal that really has none.", "With a U, an order of the d orbitals can distort a crystal far more than it really does."], "caution": "Some of these results are doubtful; see the notes after them.", "values": {"electron_mass_mₑ": 35, "electron_masses_by_direction_mₑ": {"along b": 15, "at 4° from a": "over 50", "at 4° from the normal to the ab plane": "over 50"}, "electron_density_of_states_mass_mₑ": 15, "effective_density_of_conduction_states_at_300_K_per_cm3": 1.4e+21, "distance_to_the_next_conduction_band_of_its_spin_eV": 0.02, "hole_mass_mₑ": 6.1, "hole_masses_by_direction_mₑ": {"along b": 2.5, "along c": 12, "normal to the bc plane": "over 50"}, "hole_density_of_states_mass_mₑ": 6.1, "effective_density_of_valence_states_at_300_K_per_cm3": 3.8e+20, "distance_to_the_next_valence_band_of_its_spin_eV": 0.1}, "structure": {"cell": {"a": 9.806, "b": 5.789, "c": 10.046, "beta": 110.58}, "sites": [["Ba", "4i", 0.1262, 0, 0.3892], ["Ba", "4i", 0.2915, 0, 0.8604], ["Co", "2a", 0, 0, 0], ["Co", "2d", 0, 0.5, 0.5], ["Ru", "4i", 0.4041, 0, 0.2301], ["O", "4i", 0.1944, 0, 0.1229], ["O", "4i", 0.3969, 0, 0.6305], ["O", "8j", 0.0536, 0.2588, 0.88], ["O", "8j", 0.1218, 0.2772, 0.6292]], "relaxed_in": "r²SCAN+U (U = 2.3 eV on Co)", "starting_structure": "a guess, made by putting other elements into another crystal's structure, and relaxing or resizing it with learned potentials"}, "ground_state": {"method": "r²SCAN+U", "program": "dft", "energy_above_hull_meV_per_atom": 0, "magnetic_order": "antiferromagnetic", "kind_of_order_is_decided_in_this_method": false}, "notes_on_the_results": {"notes": ["Electrons: 15.2 mₑ along b, 64 at 4° from a and 300 at 4° from the normal to the ab plane, with a harmonic mean of 35.4. Their density-of-states mass, with all bands and valleys, is 14.9 mₑ. At the edge's own wavevector, the next band of its spin lies 0.11 eV higher. Among the states within 0.1 eV of the edge, that vertical distance falls to about 0.02 eV.", "Holes: 2.49 mₑ along b, 12.4 along c and 77 normal to the bc plane, with a harmonic mean of 6.06. Their density-of-states mass, with all bands and valleys, is 6.14 mₑ. At the edge's own wavevector, the next band of its spin lies 0.29 eV lower. Among the states within 0.1 eV of the edge, that vertical distance falls to about 0.10 eV.", "The gap of these bands, 0.87 eV, is well under HSE06's, 2.29, but HSE06 can overstate the gaps of such compounds, so either may be the nearer.", "The magnetic cell is twice as large as the crystal's primitive cell. That folds the bands, so the next band can be the same one, brought from another wavevector.", "The remaining notes are on the crystal's structure and ground state.", "The crystal's relaxation began in space group R-3m with 20 atoms in the primitive cell, and didn't keep that symmetry.", "The magnetic order is undecided, since the states that were compared may fill their orbitals differently.", "Against the structure on which the magnetic orders were first compared, the lowest one's relaxation strains the crystal by up to 2.3% and shifts atoms by up to 0.18 Å.", "The crystal has moments on Ru, which has no U, and in our tests on such compounds the gap in r²SCAN+U was typically a third of HSE06's.", "The ground state leaves out spin–orbit coupling, which is strong on Ru, and can change or remove the moments, and with them the order and any gap."], "on_the_method": {"known_error": "We have no test on magnets or on bands as narrow as its electrons' and holes', whose masses depend strongly on the functional and the U, and whose real carriers often hop as small polarons."}}, "run_times": {"this_property": ["r²SCAN+U single point with band energies, 8 runs (40 atoms, 80 k-points, spin-polarised): from 37 s (bands at 1 k-point) to 3.5 min (bands at 217 k-points) on 16 vCPUs (AMD EPYC), summing to 17 min.", "BoltzTraP2, band interpolation and Boltzmann transport (40 atoms, 22 bands, 308 irreducible k-points): 7 s on 4 vCPUs (AMD EPYC).", "Together these used 4.6 vCPU-hours."]}}